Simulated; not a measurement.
{"material": "amorphous Hf₅₂Al₃₅Ti₁₃ oxide", "nominal_atomic_percent": {"Al": 12.39, "Hf": 18.41, "O": 64.6, "Ti": 4.6}, "how_its_cells_were_made": "The learned potential PET-MAD-S 1.6 cooled 6 melts of about 98 atoms (starting temperature 3900 to 4400 K) at 86 to 96 K/ps, with its pressure corrected to DFT's, to 45% of their starting temperature, and then to 300 K in a few ps. VASP, in r²SCAN+rVV10 without spin, then relaxed each glass's atoms and volume at 0 K. Springs kept the hot anions from pairing. So fast a quench leaves more disorder than a real glass has, and the composition may really crystallise or unmix.", "cell": "Number 5 of 6. One cell's values scatter about the glass's.", "atoms_in_the_cell": {"Al": 12, "Hf": 18, "O": 64, "Ti": 5}, "structure": {"method": "A learned potential's quench, last relaxed in r²SCAN+rVV10 by our DFT code.", "cubic_cell_side_angstrom": 10.485, "positions_angstrom": {"Al": [[1.71, 2.81, 6.25], [5.87, 7.47, 9.13], [9.66, 2.53, 4.68], [7.82, 0.37, 5.1], [5.79, 2.83, 8.6], [0.07, 5.49, 3.75], [4.69, 7.53, 6.15], [10.31, 8.73, 8.3], [3.26, 4.63, 8.52], [3.34, 7.74, 9.37], [0.48, 3.99, 8.66], [7.06, 1.77, 0.2]], "Hf": [[8.09, 7.6, 5.37], [2.21, 9.88, 6.14], [4.4, 3.17, 0.98], [10.31, 1.02, 10.37], [3.32, 0.8, 8.75], [8.47, 6.32, 8.42], [10.32, 10.24, 3.42], [9.7, 3.94, 1.3], [2.09, 9.58, 0.87], [4.72, 0.16, 3.04], [2.3, 5.41, 0.67], [3.87, 4.66, 4.09], [2.19, 7.77, 3.74], [1.76, 2.3, 2.89], [6.9, 2.88, 3.6], [7.6, 9.74, 1.72], [8.8, 2.78, 7.28], [10.17, 7.43, 0.82]], "O": [[4.51, 5.79, 5.75], [8.1, 3.42, 5.17], [2.71, 4.07, 2.24], [3.63, 1.59, 2.11], [1.42, 9.02, 7.71], [6.13, 8.09, 5.35], [7.25, 8.41, 8.69], [6.17, 0.92, 4.47], [7.26, 1.64, 8.76], [0.36, 5.79, 1.95], [10.03, 7.27, 9.28], [8.73, 2.35, 0.39], [4.85, 1.86, 7.32], [4.84, 4.31, 7.98], [0.64, 8.44, 2.42], [1.45, 0.36, 2.31], [9.37, 10.25, 8.66], [4.47, 5.46, 0.84], [6.85, 10.37, 6.69], [6.51, 6.48, 2.02], [7.29, 6.1, 6.65], [4.76, 1.75, 9.83], [0.96, 9.16, 4.77], [9.17, 6.4, 4.27], [4.05, 9.96, 7.24], [8.99, 1.14, 6.17], [8.46, 9.39, 4.24], [3.81, 6.54, 3.13], [1.84, 0.93, 10.1], [5.23, 3.82, 2.75], [2.13, 1.28, 7.04], [9.21, 7.92, 7.02], [8.41, 8.08, 1.24], [9.52, 4.73, 7.98], [2.61, 3.2, 4.76], [7.81, 4.08, 2.18], [8.57, 1.43, 3.7], [1.94, 3.94, 7.62], [3.74, 0.32, 4.8], [0.63, 1.4, 4.39], [2.19, 7.48, 0.56], [3.07, 3.75, 10.06], [0.33, 9.32, 10.43], [4.58, 7.52, 7.95], [7.05, 3.7, 7.62], [6.35, 1.4, 1.9], [7.13, 10.41, 10.41], [10.26, 2.36, 8.74], [9.4, 0.13, 1.63], [6.7, 5.98, 9.46], [2.69, 6.13, 9.11], [10.35, 3.73, 3.4], [3.23, 8.21, 5.42], [0.63, 4.65, 10.25], [3.31, 9.5, 9.69], [8.7, 5.52, 0.26], [5.53, 3.65, 5.08], [6.27, 3.47, 10.47], [5.87, 9.06, 2.47], [4.86, 7.82, 0.01], [0.59, 2.47, 1.25], [0.02, 3.23, 6.1], [1.64, 5.96, 4.35], [3.41, 9.06, 2.45]], "Ti": [[6.93, 5.2, 0.78], [5.12, 0.53, 6.19], [6.0, 4.73, 6.47], [7.58, 10.22, 8.5], [4.93, 7.25, 1.8]]}}, "density": {"method": "The volume that VASP's r²SCAN+rVV10 gave after the learned potential's quench.", "known_error": "It was 4% from the measured density (root mean square) in 45 oxide glasses and dense films.", "g_per_cm3": 6.91}, "thermal_conductivity": {"method": "Calculated by the harmonic theory of Allen and Feldman, in r²SCAN+rVV10 without spin, by our plane-wave PAW DFT code. That relaxed the cell's atoms again at its volume, to 0.003 eV/Å, and found its force constants by perturbation theory, at 500 eV and Γ. They were interpolated to 4×4×4 wavevectors, with the long-ranged forces of the Born charges. A mode's diffusivity sums its couplings to the others by the heat flux, and we gave that sum's delta function a Gaussian's standard deviation of 1.3 meV, which is four spacings of the lower half of the modes. The modes have Bose–Einstein statistics, and the structure is frozen at every temperature. Anharmonicity, the long free paths of sound waves, any electrons' heat and a film's interfaces are left out.", "known_error": "It usually reads low, and it failed its check on films. For about 55 bulk oxide glasses at room temperature, it gave a median 0.8 of the measured value, and 0.65 to 1.1 for eight in ten. About a quarter of those were measured as diffusivities, which we multiplied by our own heat capacities. For 19 oxide and nitride films the median was 0.8 too, but that range was 0.5 to 1.6, and it predicted the changes between one laboratory's films no better than assuming none. In–Zn and In–Ga–Zn oxides read 0.45 to 0.75, and no oxide of Hf or Zr could be checked. Other temperatures are nearly unchecked, and the cold values can be much lower still, as Si₃N₄'s was at 100 K.", "at_300_k_w_per_m_k": 0.915, "along_x_y_and_z_at_300_k_w_per_m_k": [0.959, 0.918, 0.869], "by_temperature_w_per_m_k": {"100 K": 0.402, "150 K": 0.582, "200 K": 0.726, "250 K": 0.835, "300 K": 0.915, "400 K": 1.02, "500 K": 1.08, "600 K": 1.11}}, "dielectric_response": {"method": "Perturbation theory in r²SCAN+rVV10 by our DFT code, on a shifted 2×2×2 mesh, with the ions' part from the harmonic modes at Γ. One soft mode can dominate that part in a cell.", "known_error": "These weren't themselves checked against measurements. In 356 oxide cells both constants were a median 2% above those of a method in VASP, whose static constant erred by about 25% against measured oxides. That one was 1.6 to 1.8 times too high for five of nine films with much La or Zr, and only 0.4 to 0.6 of the four highest measured constants, those of Nb₂O₅, SrTa₂O₆, LaLuO₃ and a bismuth borate.", "electronic_dielectric_constant": 4.05, "static_dielectric_constant": 20.7, "mean_born_charges_e": {"Al": 3.03, "Hf": 4.88, "O": -2.3, "Ti": 4.58}}, "run_times": ["r²SCAN+rVV10 relaxation, perturbation theory with a field and Allen–Feldman sums in our DFT code (99 atoms): 671 s on 16 vCPUs (AMD EPYC)."]}